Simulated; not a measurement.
{"material": "Nb₃In on Si(001)", "family": "metallic compounds on silicon and germanium", "design": {"semiconductor": "Si", "face": "(001)", "contact": "Nb3In"}, "name": "Nb₃In on Si(001)", "semiconductor": "Si", "semiconductor_face": "(001)", "contact": "Nb3In", "contact_structure": "relaxed from COD 1538629", "contact_space_group": "Pm-3n", "spin": "none, so any magnetic order is left out", "terminating_element": null, "segregated_element": null, "method": "Periodic cells of alternating semiconductor and contact, each with two interfaces and its own orientation of the contact, which takes the strain. The learned potential PET-MAD chose each cell's endings and arrangement. Our DFT code then relaxed all but the semiconductor's middle in r²SCAN (PAW, 480 eV). A barrier joins r²SCAN's Fermi level to the bulk's HSE06 band edges through the electrostatic potential in that middle, with spin–orbit coupling in the valence edge. It and the interface energy are means of the cell's two interfaces. The interface energy is against the bulk semiconductor and the strained contact, whose strain energy is the learned potential's, at the chemical potentials given, which are in the middle of any range that is left free, and against the pure element for any added atoms. That with no reservoir has each cell at the potentials that favour it least, of those that the two crystals allow. A relaxation has settled once its forces are under 0.12 eV/Å and the next step promises under 0.03 eV, or once they are under 0.35 eV/Å and two steps have gained under 0.03 eV.", "check_against_measurements": {"summary": "This method failed its comparison with measurements on such contacts. Against published barriers of 12 compound contacts on Si and Ge, half of them sputtered nitrides and most with one reading, it was 0.30 eV off (root mean square). The difference between two contacts was 0.36 eV off, which is worse than the 0.26 eV of predicting none, and had the right sign in only 7 of 18 pairs that differ by 0.2 eV or more. Three of the nitrides, including the worst miss, had an amorphous layer at the interface, which the calculation lacks, but it fails without them too. SiGe and interface energies are unchecked. So these values are this method's, and aren't known to be a real contact's.", "properties": {}}, "notes": ["with one cell, the barrier is that of the arrangement found, and another search could give a different one", "every interface is clean and at 0 K; the search lets the outer 3 to 4 Å of each crystal mix, which for a reactive metal can take up most or all of the contact, as that may be only 11 Å thick", "the search is short and can miss the lowest arrangement, and the barriers have no image lowering or band bending", "the k-mesh is shifted to leave out the zone's centre, so states at a band's very edge aren't sampled; a negative barrier means that the Fermi level lies in the band, and its size is rough", "VASP supplied the band edges' small steps from the k-mesh to the true extrema, and the spin–orbit shift"], "electron_barrier_eV": 0.37, "hole_barrier_eV": 0.75, "hse06_band_gap_eV": 1.12, "interface_energy_J_per_m2": 0.31, "interface_energy_with_no_reservoir_J_per_m2": 0.33, "values_are": "means over the cells", "cells_without_a_result": 0, "barrier_standard_error_eV": 0.14, "barrier_standard_error_is": "from the 0.14 eV by which such a contact's cells usually scatter", "chemical_potentials_against_the_elements_eV": {"Si": 0.0, "Nb": -0.03, "In": -0.1}, "cells": [{"contact_face": "(100)", "contact_strains_percent": [2.5, 2.5], "area_angstrom2": 59.2, "formula": "In10Nb35Si61", "electron_barrier_eV": 0.37, "hole_barrier_eV": 0.75, "interface_energy_J_per_m2": 0.31, "rough_electron_barriers_at_the_semiconductors_upper_and_lower_faces_from_the_field_in_its_middle_eV": [0.25, 0.49], "depth_of_the_deepest_atom_whose_bonding_differs_from_the_bulks_angstrom": 4.0, "k_mesh": [4, 4, 1], "largest_force_eV_per_angstrom": 0.064, "relaxation_settled": true, "thickest_mixed_layer_angstrom": 0.6, "contact_atoms": 45, "contact_atoms_over_3.6_angstrom_from_the_semiconductors": 26, "structure_from_the_learned_potential": {"lattice_angstrom": [[7.693, 0.0, 0.0], [0.0, 7.693, 0.0], [1.388, 2.823, 34.601]], "species": ["Nb", "Nb", "In", "In", "Nb", "Nb", "Nb", "Nb", "Nb", "Nb", "Si", "Si", "Si", "Si", "Si", "Nb", "Si", "Si", "Si", "Si", "Si", "Si", "Si", "Si", "Si", "Si", "Si", "Si", "Si", "Si", "Si", "Si", "Si", "Si", "Si", "Si", "Si", "Si", "Si", "Si", "Si", "Si", "Si", "Si", "Si", "Si", "Si", "Si", "Si", "Si", "Si", "Si", "Si", "Si", "Si", "Si", "Si", "Si", "Si", "Si", "Si", "Si", "Si", "Si", "Si", "Si", "Si", "Si", "Nb", "Nb", "Si", "Si", "Si", "Si", "Nb", "Nb", "Nb", "Nb", "Nb", "Nb", "In", "In", "Nb", "Nb", "Nb", "Nb", "In", "In", "Nb", "Nb", "Nb", "Nb", "In", "In", "Nb", "Nb", "Nb", "Nb", "Nb", "Nb", "Nb", "Nb", "In", "In", "Nb", "Nb"], "cartesian_positions_angstrom": [[0.007, 3.903, -12.604], [3.824, 0.042, -12.656], [5.65, 2.021, -11.57], [1.851, 5.881, -11.468], [2.889, 2.981, -11.367], [4.902, 4.843, -11.468], [6.678, 6.856, -11.312], [0.89, 1.134, -11.378], [-0.21, 3.833, -9.816], [4.013, -0.038, -9.912], [6.78, 1.157, -9.421], [3.447, 4.981, -9.417], [5.725, 5.762, -8.989], [1.336, 5.836, -8.774], [2.025, 1.874, -9.052], [4.638, 2.748, -8.878], [2.13, 3.82, -7.623], [5.48, 0.246, -7.568], [6.172, 4.062, -7.375], [4.055, 3.808, -6.179], [3.676, -0.001, -6.09], [0.31, 3.848, -6.03], [-0.22, 0.034, -6.162], [1.728, 0.066, -7.471], [3.846, 5.77, -4.76], [3.846, 1.923, -4.76], [0.0, 5.77, -4.76], [0.0, 1.923, -4.76], [5.77, 1.923, -3.4], [5.77, 5.77, -3.4], [1.923, 1.923, -3.4], [1.923, 5.77, -3.4], [5.77, 3.846, -2.04], [5.77, 7.693, -2.04], [1.923, 3.846, -2.04], [1.923, 7.693, -2.04], [0.0, 0.0, -0.68], [0.0, 3.846, -0.68], [3.846, 0.0, -0.68], [3.846, 3.846, -0.68], [0.0, 1.923, 0.68], [0.0, 5.77, 0.68], [3.846, 1.923, 0.68], [3.846, 5.77, 0.68], [1.923, 5.77, 2.04], [1.923, 1.923, 2.04], [5.77, 5.77, 2.04], [5.77, 1.923, 2.04], [1.923, 7.693, 3.4], [1.923, 3.846, 3.4], [5.77, 7.693, 3.4], [5.77, 3.846, 3.4], [3.846, 3.846, 4.76], [3.846, 0.0, 4.76], [0.0, 3.846, 4.76], [0.0, 0.0, 4.76], [3.879, 5.771, 6.15], [3.807, 1.924, 6.102], [7.654, 5.77, 6.1], [7.723, 1.925, 6.148], [1.892, 5.827, 7.401], [5.738, 1.98, 7.401], [1.954, 1.881, 7.554], [5.801, 5.728, 7.553], [5.749, 0.113, 8.762], [1.903, 3.96, 8.762], [1.805, 7.579, 8.955], [5.649, 3.734, 8.954], [2.233, 1.971, 10.328], [6.08, 5.817, 10.328], [7.425, 0.617, 10.435], [3.577, 4.464, 10.436], [0.361, 3.936, 10.661], [4.207, 0.088, 10.66], [1.529, 6.531, 11.371], [5.376, 2.686, 11.371], [4.211, 5.81, 12.62], [0.365, 1.964, 12.619], [6.166, 7.718, 12.727], [2.319, 3.871, 12.728], [7.052, 4.864, 12.933], [3.205, 1.016, 12.932], [1.364, 6.719, 14.053], [5.209, 2.873, 14.051], [4.308, 0.019, 15.398], [0.461, 3.865, 15.398], [7.185, 0.996, 15.338], [3.338, 4.842, 15.341], [6.176, 5.847, 15.46], [2.332, 2.0, 15.459], [5.256, 2.91, 16.67], [1.41, 6.758, 16.675], [3.338, 0.986, 18.004], [7.186, 4.828, 17.999], [6.197, 0.009, 17.981], [2.354, 3.849, 17.987], [0.479, 1.975, 17.974], [4.313, 5.827, 17.982], [5.253, 2.912, 19.302], [1.41, 6.754, 19.298], [4.319, 0.026, 20.606], [0.486, 3.858, 20.598], [7.208, 1.011, 20.593], [3.336, 4.841, 20.61], [6.176, 5.849, 20.544], [2.354, 1.984, 20.583]]}, "structure_relaxed_in_r2scan": {"lattice_angstrom": [[7.693, 0.0, 0.0], [0.0, 7.693, 0.0], [1.601, 3.039, 34.627]], "species": ["Nb", "Nb", "In", "In", "Nb", "Nb", "Nb", "Nb", "Nb", "Nb", "Si", "Si", "Si", "Si", "Si", "Nb", "Si", "Si", "Si", "Si", "Si", "Si", "Si", "Si", "Si", "Si", "Si", "Si", "Si", "Si", "Si", "Si", "Si", "Si", "Si", "Si", "Si", "Si", "Si", "Si", "Si", "Si", "Si", "Si", "Si", "Si", "Si", "Si", "Si", "Si", "Si", "Si", "Si", "Si", "Si", "Si", "Si", "Si", "Si", "Si", "Si", "Si", "Si", "Si", "Si", "Si", "Si", "Si", "Nb", "Nb", "Si", "Si", "Si", "Si", "Nb", "Nb", "Nb", "Nb", "Nb", "Nb", "In", "In", "Nb", "Nb", "Nb", "Nb", "In", "In", "Nb", "Nb", "Nb", "Nb", "In", "In", "Nb", "Nb", "Nb", "Nb", "Nb", "Nb", "Nb", "Nb", "In", "In", "Nb", "Nb"], "cartesian_positions_angstrom": [[0.041, 3.917, -12.618], [3.853, 0.027, -12.667], [5.625, 2.063, -11.616], [1.83, 5.924, -11.433], [2.856, 3.017, -11.382], [4.874, 4.86, -11.497], [6.673, 6.907, -11.399], [0.87, 1.156, -11.413], [-0.173, 3.825, -9.892], [3.958, -0.033, -9.927], [6.768, 1.17, -9.481], [3.484, 4.939, -9.408], [5.787, 5.803, -9.083], [1.372, 5.742, -8.739], [2.025, 1.89, -9.062], [4.66, 2.661, -8.931], [2.083, 3.742, -7.555], [5.549, 0.152, -7.615], [6.097, 4.056, -7.432], [4.036, 3.82, -6.155], [3.716, 0.002, -6.126], [0.228, 3.847, -6.048], [-0.165, 0.023, -6.182], [1.775, 0.033, -7.517], [3.846, 5.77, -4.76], [3.846, 1.923, -4.76], [0.0, 5.77, -4.76], [0.0, 1.923, -4.76], [5.77, 1.923, -3.4], [5.77, 5.77, -3.4], [1.923, 1.923, -3.4], [1.923, 5.77, -3.4], [5.77, 3.846, -2.04], [5.77, 7.693, -2.04], [1.923, 3.846, -2.04], [1.923, 7.693, -2.04], [0.0, 0.0, -0.68], [0.0, 3.846, -0.68], [3.846, 0.0, -0.68], [3.846, 3.846, -0.68], [0.0, 1.923, 0.68], [0.0, 5.77, 0.68], [3.846, 1.923, 0.68], [3.846, 5.77, 0.68], [1.923, 5.77, 2.04], [1.923, 1.923, 2.04], [5.77, 5.77, 2.04], [5.77, 1.923, 2.04], [1.923, 7.693, 3.4], [1.923, 3.846, 3.4], [5.77, 7.693, 3.4], [5.77, 3.846, 3.4], [3.846, 3.846, 4.76], [3.846, 0.0, 4.76], [0.0, 3.846, 4.76], [0.0, 0.0, 4.76], [3.884, 5.779, 6.163], [3.788, 1.916, 6.105], [7.634, 5.763, 6.106], [7.731, 1.932, 6.165], [1.881, 5.813, 7.391], [5.727, 1.968, 7.392], [1.953, 1.888, 7.595], [5.798, 5.735, 7.595], [5.859, 0.163, 8.84], [2.014, 4.008, 8.838], [1.778, 7.559, 8.958], [5.629, 3.714, 8.957], [2.347, 1.973, 10.329], [6.194, 5.822, 10.328], [7.54, 0.7, 10.488], [3.695, 4.542, 10.486], [0.599, 4.085, 10.775], [4.442, 0.236, 10.776], [1.785, 6.758, 11.406], [5.635, 2.911, 11.406], [4.423, 5.976, 12.663], [0.574, 2.135, 12.666], [6.361, 7.867, 12.839], [2.515, 4.019, 12.84], [7.257, 5.055, 12.988], [3.407, 1.208, 12.988], [1.588, 6.857, 14.145], [5.431, 3.011, 14.141], [4.643, 0.172, 15.37], [0.798, 4.015, 15.374], [7.467, 1.188, 15.396], [3.62, 5.032, 15.396], [6.452, 6.034, 15.567], [2.614, 2.182, 15.573], [5.533, 3.062, 16.761], [1.675, 6.901, 16.765], [3.685, 1.035, 18.038], [7.528, 4.882, 18.028], [6.51, 0.042, 18.005], [2.654, 3.898, 18.016], [0.873, 2.075, 18.027], [4.703, 5.92, 18.025], [5.479, 3.076, 19.282], [1.637, 6.914, 19.28], [4.559, 0.177, 20.722], [0.749, 3.971, 20.686], [7.417, 1.184, 20.591], [3.568, 5.019, 20.623], [6.4, 6.048, 20.466], [2.582, 2.167, 20.519]]}}], "run_times": ["structure search with the learned potential PET-MAD (106 atoms): 425 s on 16 vCPUs (Intel Xeon).", "r²SCAN relaxation in our DFT code (106 atoms): 181 s on 16 vCPUs (AMD EPYC).", "r²SCAN single point in our DFT code (106 atoms): 266 s on 16 vCPUs (AMD EPYC)."]}